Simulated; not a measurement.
{"formula": "BaCuPd2F8", "space_group": "P-1", "property": "relaxed structure and formation energy", "method": {"name": "r²SCAN+U (U = 3 eV on Cu)", "program": "dft", "known_error": "On oxides, oxysalts and halides of mono- and divalent Cu in our tests, each left out of the fit of its elements' energies, it missed measured formation enthalpies by 0.02 eV per atom on average. Its competing phases and elements may have used any of our builds. Put on one zero, their energies agreed within 0.13 meV per atom in nine of ten, but about one magnetic run in fifty ended in another state."}, "notes": ["A learned potential took the relaxation's first steps, and DFT finished it. No distortion of lower symmetry was looked for, except any that an order of spins or orbitals brings, so the crystal may be unstable against one.", "The hull is built from a list of measured and predicted phases of these elements, in the same method. Most of those were relaxed by a learned potential and then loosely by DFT, which in a few left the potential's cell as it was.", "The energies of the metals with a U, and of O₂, F₂ and Cl₂, each have a shift that is fitted to measured formation enthalpies.", "A label such as F1 counts that element's sites, in the structure's order.", "The formation energy is relative to bcc Ba, Cu's fitted energy, fcc Pd (ferromagnetic in r²SCAN, unlike the real metal; the moments lower that metal by about 10 meV per Pd atom) and F₂'s fitted energy.", "Our list of phases has no other structure of this formula, so none was compared.", "Its gap is called direct or indirect in the zone of the magnetic cell, which is twice as large as the crystal's primitive cell and folds its bands.", "In our tests on five chlorides and bromides, the gap in r²SCAN with a U was up to 1.5 eV too narrow. We have tested no fluoride, whose gap may be several eV too narrow.", "r²SCAN+U can choose the wrong magnetic order, or give one to a crystal that really has none.", "Where Cu is beyond divalent, the gap and the moments can be false: r²SCAN with a U gave both to LaCuO₃, whose films are paramagnetic metals (Wang et al., arXiv:2504.07369, 2025)."], "caution": "Some of these results are doubtful; see the notes after them.", "values": {"formation_energy_eV_per_atom": -2.183, "energy_above_hull_meV_per_atom": 65, "band_gap_eV": 1.32, "gap_is_direct": false, "least_direct_gap_eV": 1.33, "density_g_per_cm3": 5.25, "volume_Å3_per_atom": 14.91, "magnetic_order": "antiferromagnetic", "kind_of_order_is_decided_in_this_method": true, "net_moment_μB_per_formula_unit": 0.0, "dimensions_of_bonding": 3, "is_polar": false, "nearest_neighbours_Å": {"Cu–F": 1.88, "Pd–F": 1.96, "Ba–F": 2.61}, "neighbours": {"Ba": "8 F at 2.61 to 2.79 Å", "Cu": "6 F (2 at 1.88, 2 at 2.05 and 2 at 2.24 Å) [CuF₆ octahedron, uneven bonds, angles 78 to 102°]", "Pd": "5 F (4 at 1.96 to 2.00 and 1 at 2.83 Å) [PdF₄ square, angles 86 to 94°; 2 more F at 3.26 to 3.32 Å]", "F1 and F2": "1 Pd at 1.96 to 2.00 Å, 1 Cu at 2.05 to 2.24 Å (Pd–F–Cu 118 to 139°) and 1 Ba at 2.64 to 2.72 Å", "F3": "1 Cu at 1.88 Å and 2 Pd at 1.98 and 2.83 Å", "F4": "1 Pd at 1.98 Å and 2 Ba at 2.61 and 2.79 Å"}, "shortest_distances_of_other_pairs_Å": {"Pd–Pd": 3.43, "Cu–Pd": 3.47, "Ba–Pd": 3.67, "Ba–Cu": 3.95}, "lowest_mixture_of_other_formulas": [{"formula": "PdF2", "space_group": "Pa-3", "share_of_atoms": 0.5, "formation_energy_eV_per_atom": -1.426, "structure_is_from": "the Materials Project"}, {"formula": "BaCuF4", "space_group": "Cmc2_1", "share_of_atoms": 0.5, "formation_energy_eV_per_atom": -3.07, "structure_is_from": "the Materials Project"}], "energy_above_that_mixture_meV_per_atom": 65}, "structure": {"cell": {"a": 4.509, "b": 5.116, "c": 7.894, "alpha": 81.09, "beta": 93.41, "gamma": 85.85}, "sites": [["Ba", "1a", 0, 0, 0], ["Cu", "1b", 0, 0, 0.5], ["Pd", "2i", 0.4505, 0.4663, 0.2874], ["F", "2i", 0.1289, 0.7339, 0.3123], ["F", "2i", 0.202, 0.7951, 0.7257], ["F", "2i", 0.319, 0.2174, 0.4801], ["F", "2i", 0.4442, 0.2804, 0.911]], "relaxed_in": "r²SCAN+U (U = 3 eV on Cu)", "before_relaxation": {"source": "a calculated one from the Alexandria database", "space_group": "P-1", "cell": {"a": 4.628, "b": 5.076, "c": 8.161, "alpha": 84.63, "beta": 89.49, "gamma": 85.95}, "sites": [["Ba", "1a", 0, 0, 0], ["Cu", "1b", 0, 0, 0.5], ["Pd", "2i", 0.437, 0.4931, 0.2837], ["F", "2i", 0.1154, 0.7742, 0.3165], ["F", "2i", 0.2204, 0.757, 0.7477], ["F", "2i", 0.3107, 0.2365, 0.4677], ["F", "2i", 0.4554, 0.2619, 0.91]]}}, "notes_on_the_results": {"notes": ["The lowest orders that were compared lie within 1 meV per magnetic atom of each other, so in this method the crystal would order only below about 10 K, if at all, unless other pairs of spins couple more strongly.", "Through its 8 F, Ba shares edges with 2 Ba, 2 Cu and 2 Pd, and corners with 4 Pd. Through its 6 F, Cu shares edges with 2 Ba, and corners with 8 Pd. Through its 5 F, Pd shares edges with 1 Ba and 1 Pd, and corners with 2 Ba and 4 Cu.", "The PdF₂ in the mixture lies 2 meV per atom below its usual form, which is in space group P4_2/mnm (COD 2310524).", "Occupations of the d shells' natural orbitals, out of 1 for each spin, with U = 3 eV on Cu: Cu, majority 1.00, 0.99 × 4 and minority 1.00 × 2, 0.99 × 2, 0.23.", "The electrons with a U may settle in several states, and this is the lowest that a search found in this cell."]}, "run_times": {"relaxation_and_ground_state": ["The learned potential PET-MAD, first guess at the structure, which DFT may not use (12 atoms): 11 s on 4 vCPUs (Intel Xeon).", "r²SCAN+U single point, 7 runs: from 14 s (12 atoms, 60 k-points, light settings) to 35 s (12 atoms, 60 k-points, spin-polarised) on 4 vCPUs (AMD EPYC), summing to 2.9 min.", "r²SCAN+U single point, 15 runs (spin-polarised): from 13 s (24 atoms, 32 k-points, light settings) to 39 s (24 atoms, 112 k-points) on 16 vCPUs (AMD EPYC), summing to 5.8 min.", "r²SCAN+U search for the lowest filling of the orbitals, 2 runs (spin-polarised, light settings): 21 s (24 atoms, 8 k-points) and 22 s (12 atoms, 18 k-points) on 4 vCPUs (AMD EPYC).", "r²SCAN+U relaxation, 2 runs (spin-polarised): 42 s (24 atoms, 30 k-points, 9 steps) and 47 s (12 atoms, 112 k-points, 15 steps) on 16 vCPUs (AMD EPYC).", "r²SCAN+U single point with band energies, 3 runs (24 atoms, 112 k-points, spin-polarised): from 33 s (bands at 15 k-points) to 57 s (bands at 106 k-points) on 16 vCPUs (AMD EPYC), summing to 2.3 min.", "Together these used 2.8 vCPU-hours."]}}